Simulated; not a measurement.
{"formula": "Mg3Pd2AuGa3", "space_group": "P-62m", "property": "orbital make-up of the electronic states", "method": {"name": "r²SCAN, with Löwdin's projections of the states", "program": "our DFT code", "known_error": "In our tests on 61 crystals, our DFT code and VASP agreed within 0.05 eV on a centre and 1 point on a share nine times in ten, but another choice of orbitals often changes a share by 10 to 60% of itself, and typically moves a centre by 0.1 eV, or by 0.3 for an early metal's d and 0.7 for a metal's p."}, "notes": ["Our DFT code projects the states on free atoms' orbitals, made orthogonal by Löwdin's method, and our own script averages over energy, so counts and shares are approximate.", "A shell's centre is the mean energy of the middle 80% of its filled states, over all its element's atoms, and its marks are the means around their 10% and 90% points. Its count includes its share of the bonds, so a formally empty shell has one too.", "Energies are from the Fermi level, and states are counted down to −12 eV, or −17 for Ga 4s and Ga 4p. A shell may have gaps between its marks, so its centre is a mean and needn't be a level. Weight in a distant band can pull a mark far out, and the centre too.", "Densities of states are of both spins, and are converged to about 5%, except beside narrow peaks and in dips. Those at the Fermi level are averaged over about 0.1 eV, so beside a steep edge they take in its tail.", "The rest of the states lies in shells that aren't named, such as most elements' outer s, or in no orbital, as between the atoms. Most metals' empty p shells aren't projected on, so their neighbours' counts and shares take in part of that weight.", "These states are calculated without spin–orbit coupling, which would split Au 5d."], "structure": {"cell": {"a": 7.364, "c": 3.217}, "sites": [["Mg", "3f", 0.3812, 0, 0], ["Pd", "2d", "1/3", "2/3", 0.5], ["Au", "1a", 0, 0, 0], ["Ga", "3g", 0.7043, 0, 0.5]], "relaxed_in": "r²SCAN", "starting_structure": "a calculated one from the Open Quantum Materials Database"}, "values": {"filled_shells": {"Pd 4d": {"electrons_per_atom": 9.5, "centre_eV": -3.4, "lower_mark_eV": -4.5, "upper_mark_eV": -2.2}, "Au 5d": {"electrons_per_atom": 9.6, "centre_eV": -5.49, "lower_mark_eV": -6.8, "upper_mark_eV": -3.9}, "Ga 4s": {"electrons_per_atom": 1.5, "centre_eV": -6.34, "lower_mark_eV": -9.1, "upper_mark_eV": -1.4}, "Ga 4p": {"electrons_per_atom": 2.6, "centre_eV": -3.29, "lower_mark_eV": -6.9, "upper_mark_eV": -0.5}}, "states_at_the_fermi_level_per_eV_per_atom": 0.29, "mean_states_per_eV_per_atom_in_ranges_from_the_fermi_level": {"−1.5 to 0 eV": 0.35, "−0.3 to 0 eV": 0.32, "0 to 0.3 eV": 0.34, "0 to 1.5 eV": 0.28}, "shares_at_the_fermi_level_percent": {"Ga 4p": 53, "Pd 4d": 12, "Ga 4s": 9, "Au 5d": 3, "the rest": 22}, "states_at_the_fermi_level_per_eV_per_atom_of_its_element": {"Pd 4d": 0.16, "Au 5d": 0.087, "Ga 4s": 0.083, "Ga 4p": 0.47}}, "ground_state": {"method": "r²SCAN", "program": "our DFT code", "energy_above_hull_meV_per_atom": 47, "magnetic_order": "none"}, "notes_on_the_results": {"notes": ["Within 1.5 eV of the Fermi level the density of states, per eV and atom and averaged over about 0.1 eV, is highest (0.45) at −0.80 eV. Within 1.5 eV of the Fermi level it is lowest (0.23) at the upper end of that range."]}, "run_times": {"this_property": ["Our DFT code, r²SCAN single point with density of states (9 atoms, 396 k-points, 2,420-point k-mesh for the density of states): 20 s on 16 vCPUs (AMD EPYC)."]}}